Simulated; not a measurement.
{"formula": "CaSbF6", "space_group": "R-3", "property": "band gap", "method": {"name": "HSE06, without phonons or spin–orbit coupling, but for the values that name the coupling", "program": "dft", "known_error": "We have no test on such magnets, and in our tests on 44 magnetic insulators of 3d metals HSE06 missed the measured gap by 0.7 eV on average."}, "notes": ["Whether the gap is direct is judged in the zone of the magnetic cell, which is twice as large as the crystal's primitive cell and folds its bands.", "That is with the moments along c, and is only an estimate, since a magnet's band edges may be other states in the two methods.", "The remaining notes are on the crystal's structure and ground state.", "r²SCAN can choose the wrong magnetic order, or give one to a crystal that really has none."], "caution": "The crystal's structure or ground state is in some doubt; see the notes after the results.", "structure": {"cell": {"a": 5.684, "c": 15.035}, "sites": [["Ca", "3a", 0, 0, 0], ["Sb", "3b", 0, 0, 0.5], ["F", "18f", 0.0186, 0.4059, 0.2453]], "relaxed_in": "r²SCAN", "starting_structure": "a calculated one from the Materials Project"}, "values": {"band_gap_eV": 1.54, "gap_type": "indirect", "least_direct_gap_eV": 1.7, "band_gap_with_spin_orbit_eV": 1.54, "sizes_of_the_largest_moments_within_atomic_spheres_μB": {"Sb": 0.18}}, "ground_state": {"method": "r²SCAN", "program": "dft", "energy_above_hull_meV_per_atom": 155, "band_gap_eV": 0.62, "band_gap_with_spin_orbit_eV": 0.62, "magnetic_order": "antiferromagnetic"}, "notes_on_the_results": {"notes": ["Spin–orbit coupling doesn't change the gap in r²SCAN on this structure, and so is taken not to change HSE06's.", "The remaining notes are on the crystal's structure and ground state.", "By the formula's charges, its Sb has a partly filled s shell, so in the real crystal those ions may split into two valences, and have no moments. In our tests the lowest forms of BaBiO₃, SrBiO₃ and BiO₂ had two Bi sites and no moments."]}, "run_times": {"this_property": ["HSE06 single point with band energies (16 atoms, 24 k-points, bands at 8 k-points, spin-polarised): 49 s on 16 vCPUs (AMD EPYC)."]}}